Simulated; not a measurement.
{"formula": "Ag2(NO3)Br", "space_group": "Pnma", "property": "point defect", "of": {"defect": "O vacancy", "site": ["O", "8d", 0.0719, 0.0363, 0.6178]}, "method": {"name": "r²SCAN supercell at one k-point, searched from several starting structures in PBEsol, corrected for its size, and set against HSE06's band edges", "program": "VASP 6.6.1, with our DFT code for the band edges and the permittivity, and pydefect 0.10.1 for the correction", "known_error": "Seven anion vacancies' levels were 0.6 eV from measured ones on average; formation energies were 0.5 eV off for Schottky and Frenkel pairs, nearly all in halides, and a like calculation of neutral oxygen vacancies was 0.8 eV off."}, "notes": ["The remaining notes are on the crystal's structure and ground state.", "r²SCAN puts Cu's and Ag's filled d levels too high, so such a compound's gap is typically 0.8 to 1.5 eV too narrow, and can close."], "caution": "Some of these results are doubtful; see the notes after them.", "structure": {"cell": {"a": 6.734, "b": 5.08, "c": 13.001}, "sites": [["Ag", "4c", 0.1399, 0.25, 0.2486], ["Ag", "4c", 0.2599, 0.25, 0.9733], ["N", "4c", 0.1456, 0.25, 0.6489], ["Br", "4c", 0.3885, 0.25, 0.4105], ["O", "4c", 0.2882, 0.25, 0.7102], ["O", "8d", 0.0719, 0.0363, 0.6178]], "relaxed_in": "r²SCAN", "starting_structure": "a measured one from the Crystallography Open Database"}, "values": {"host_band_gap_eV": 3.12, "stable_charges": [0], "further_charges_may_be_stable": true, "transition_levels": [], "formation_energy_with_fermi_level_at_valence_band_top_eV": {"0": 0.9}, "formation_energy_with_fermi_level_in_mid_gap_eV": 0.9, "growth_for_these_energies": {"chemical_potentials_from_elements_at_0_K_eV": {"O": -0.18}, "in_equilibrium_with": ["solid AgO from the Materials Project", "solid Ag₂O from the Materials Project"]}, "opposite_growth": {"chemical_potentials_from_elements_at_0_K_eV": {"O": -0.08}, "in_equilibrium_with": ["N₂ gas at 1000 K and 1 bar", "solid AgNO₃ from the Materials Project", "solid AgO from the Materials Project"], "adds_to_formation_energy_eV": 0.1}}, "ground_state": {"method": "r²SCAN", "program": "our DFT code", "energy_above_hull_meV_per_atom": 0, "magnetic_order": "none"}, "notes_on_the_results": {"notes": ["By its imaginary polar vibration the perfect crystal would distort at 0 K, and these numbers are for the undistorted form.", "Charges from +4 to 0 were calculated, in a supercell of 112 atoms whose images lie 12.2 Å apart. There, at one mean-value k-point, away from Γ, VASP relaxed six defect structures with PBEsol, and then, with r²SCAN, the best at each charge that the defect held. A relaxation stops, often at its first step in the second functional, once it is predicted to gain under 4 meV more in the first or 8 meV in the second, and that gain is counted. One that runs out of steps may have up to 50 meV left. The size correction (after Kumagai and Oba) uses a static permittivity taken as 9.4 to 9.7 by axis. In our DFT code's perturbation theory with r²SCAN a polar vibration is imaginary, at 61i cm⁻¹, so the crystal has no static permittivity of its own, and that vibration is taken as real and very soft. Of two sites it is on the one that is lowest at a charge of +2, by 0.25 eV in PBEsol. Its other charges were started only there, and on another site its levels may differ.", "Aligned by the mean electrostatic potential, HSE06's valence-band top lies 0.68 eV below r²SCAN's, and its conduction-band bottom 0.43 eV above r²SCAN's, whose gap is 2.01 eV with the supercell's settings. Unless it is said below, a deep level stays put while those edges move, so its depth changes by that edge's shift.", "The defect is neutral at every Fermi level, with no level in the gap.", "At a charge of 0, its nearest N (at first 1.26 Å away) moves about 0.5 Å inwards.", "By these energies the crystal can't form from Br₂, N₂ and O₂ at 1000 K and 1 bar (−1.08 eV for Br, −1.03 eV for N and −1.10 eV for O), so the growth that needs the least of those gases is taken, whether or not it is the best.", "No run was made at a negative charge, since the search stops where PBEsol shows no level of the defect's own for more electrons, so such a state isn't ruled out.", "HSE06 often makes so wide a gap too narrow, by a few tenths of an eV or, in the widest, by over 2 eV, so levels may lie further from one edge or both than is given, and one just inside the true gap may be missed. The edges' error also passes into the formation energies of charged states, and of those with a shallow or localised carrier."]}, "run_times": {"this_property": ["Our DFT code, r²SCAN single point (28 atoms, 24 k-points): 21 s on 4 vCPUs (AMD EPYC).", "Our DFT code, r²SCAN single point (28 atoms, 80 k-points): 11 s on 16 vCPUs (AMD EPYC).", "Our DFT code, HSE06 single point with band energies (28 atoms, 30 k-points, bands at 3 k-points): 4.2 min on 16 vCPUs (AMD EPYC).", "Our DFT code, r²SCAN single point with band energies (28 atoms, 64 k-points, bands at 4 k-points): 11 s on 16 vCPUs (AMD EPYC).", "Our DFT code, r²SCAN DFPT Γ-point phonons, permittivity and Born charges with their ground state (28 atoms, 32 k-points, further k-points of its own for the field's response): 2.0 min on 16 vCPUs (AMD EPYC).", "pydefect, finite-size charge corrections, 5 runs: 2 to 3 s each on 4 vCPUs (AMD EPYC), summing to 13 s.", "Its runs, timed or not, include those on the perfect crystal, and any on an element, but not those behind its hull of competing phases."]}}